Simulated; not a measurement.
{"material": "amorphous SiO₂/largely crystalline HfO₂ with an oxide layer of 50% Be and 50% Zr", "family": "dipole layers between amorphous silica and largely crystalline hafnia", "design": {"dopant": "Zr", "codopant": "Be", "share": 50}, "added_cations_1e14_per_cm2": {"Be": 3.63, "Zr": 3.63}, "method": "Learned potentials made this structure. NEP89 quenched the two films, and PET-MAD relaxed them, and then, with every mass set to 25 u, melted the middle of the stack at 5000 K, held it at 3200 K for 4.5 ps, cooled it to 1400 K in 9 ps and then to 100 K, and relaxed it. r²SCAN at 500 eV (PAW, Γ point, dipole correction) then relaxed it for up to 12 steps, towards 0.12 eV/Å. Atoms tagged 0 stayed where the potentials put them, and those tagged 2 moved as one body. The undoped stacks' and crystalline oxides' values were calculated beforehand in the DFT code, with the same PAW files. A threshold shift is the vacuum step of a blank, which is the same stack with a layer of HfO₂, less this stack's.", "check_against_measurements": "This method missed its check: for six elements, differences between mean shifts were 0.32 V off, where 0.25 was allowed and predicting no change gives 0.44. That supports a large change's direction, and not its size. The other quantities are unchecked. No measured shift was compared for Be. No measured shift was compared for Zr.", "limits": "There is no silicon channel, gate metal or fixed charge, and the layer was put at the interface by hand. The potentials have no explicit long-range electrostatics. PET-MAD's energies favour large dipoles more than r²SCAN's do, so it probably exaggerates differences between layers. The slab's free faces can set its gap. The melt's height is fixed by an assumed volume for each oxide, which the added thickness mostly repeats.", "note": "This is one small glass. Its step scatters from glass to glass by 0.6 to 1.2 V, depending on the layer, so only the mean of many is a prediction. A state's shares are as the DFT code divides it among the atoms, and another division would give other shares.", "zero_of_the_shifts": "The blank only adds HfO₂ to HfO₂, which should shift nothing, yet its vacuum step lies 0.26 ± 0.05 V from that of the stack with no layer, for an unknown cause. So the zero of these shifts is unsure by about that much, and those from the blank were mostly more negative than the measured ones.", "threshold_shift_of_all_cells_V": {"mean": 0.034, "standard_error": 0.067, "cells": 128, "mean_from_the_stack_with_no_layer": 0.299}, "r2SCAN": {"vacuum_step_hafnia_less_silica_eV": -1.799, "slab_gap_eV": 3.052, "highest_filled_state_shares": {"O": 0.91, "Si": 0.0, "Hf": 0.01, "Be": 0.08, "Zr": 0.0}, "lowest_empty_state_shares": {"O": 0.38, "Si": 0.0, "Hf": 0.26, "Be": 0.0, "Zr": 0.36}, "threshold_shift_V": 0.848, "largest_force_left_eV_per_angstrom": 0.647, "dopants": {"Be": {"effective_coordination_number": 3.36, "oxygen_bond_angstrom": 1.601, "share_of_its_oxygens_on_Si": 0.14, "share_of_its_oxygens_on_Hf": 0.79}, "Zr": {"effective_coordination_number": 4.79, "oxygen_bond_angstrom": 2.06, "share_of_its_oxygens_on_Si": 0.27, "share_of_its_oxygens_on_Hf": 0.67}}, "Si_O_Si_bridges": 44, "oxygens_on_one_Si": 8, "O_O_bonds": 0}, "structure_from_the_learned_potentials": {"cell_angstrom": [10.5, 10.5, 28.0], "elements": "O O O O Si O O Si O O O Si O O Si O O Si O O O O O O O O O O Si O Si O Si O O Si O Si O O O O Si O Si O O Si O O Si Si Si O O Si O O O O O Si Si O Si Si O Si Si Si O O O O O O O O O O Hf Hf Hf Hf Hf O Hf O O Hf Hf O O O O O O O O Hf O O O Hf Hf O Hf O O Hf Hf O Hf O O Hf O O O O O O Hf O O Hf Hf Hf O O Hf Hf Hf O Hf O O O O O O O O O O O Be O O Be O O Be Zr Zr Zr O Be O O Zr O O O", "tags": "01000010101100001000110010110110011101110110101010101000111111100011011021212121222121112212122222112212122111122221211112211211211122221111122111111111111111111111", "positions_angstrom": [[1.927, 1.31, 7.468], [7.915, 8.454, 12.366], [3.949, 4.829, 5.697], [0.362, 1.265, 5.347], [1.901, 1.433, 5.835], [4.692, 8.739, 5.213], [9.315, 4.118, 15.716], [2.369, 4.428, 5.827], [10.212, 3.59, 11.862], [0.579, 6.617, 7.271], [3.292, 5.121, 13.358], [2.725, 5.187, 11.825], [9.398, 4.539, 7.048], [5.057, 4.369, 7.898], [8.849, 8.543, 5.893], [2.846, 0.21, 5.321], [2.265, 8.448, 10.521], [0.757, 1.27, 8.585], [10.086, 7.746, 5.172], [2.122, 8.178, 5.692], [8.513, 0.379, 12.426], [8.938, 5.677, 11.306], [7.41, 8.107, 5.26], [7.438, 3.297, 8.273], [5.373, 2.55, 9.771], [5.612, 6.641, 6.507], [4.659, 7.948, 9.346], [10.362, 7.891, 9.533], [5.364, 5.053, 6.467], [1.169, 5.686, 11.693], [2.104, 2.242, 10.877], [6.166, 9.104, 7.331], [8.04, 3.655, 6.796], [1.032, 2.425, 9.658], [0.065, 4.959, 9.39], [8.819, 8.178, 9.084], [9.86, 1.13, 7.78], [8.684, 0.735, 13.999], [3.25, 1.199, 10.46], [9.809, 1.914, 13.98], [2.357, 2.89, 5.274], [8.432, 9.519, 9.983], [7.455, 5.984, 10.737], [6.804, 4.389, 5.986], [0.365, 2.646, 13.0], [1.598, 4.3, 7.283], [4.509, 8.541, 11.881], [5.981, 8.136, 6.023], [5.444, 0.94, 11.866], [1.528, 5.65, 5.072], [4.864, 1.159, 10.371], [9.491, 1.085, 6.193], [6.083, 3.754, 9.011], [8.904, 10.156, 5.741], [3.611, 9.394, 7.519], [0.962, 7.053, 5.754], [2.768, 3.68, 11.205], [10.445, 9.301, 11.653], [7.732, 7.064, 9.537], [0.881, 10.363, 9.4], [6.621, 4.786, 10.086], [8.824, 9.52, 11.594], [3.731, 7.792, 10.674], [8.875, 8.168, 7.467], [4.966, 9.235, 8.41], [0.256, 5.11, 7.786], [3.611, 6.201, 10.945], [10.359, 4.991, 11.019], [3.306, 9.262, 5.919], [0.785, 9.013, 10.278], [5.288, 10.488, 9.357], [8.444, 2.309, 5.973], [2.563, 6.726, 22.866], [2.552, 0.344, 19.258], [2.559, 1.477, 22.869], [1.04, 3.156, 17.287], [6.061, 9.166, 22.924], [9.484, 5.776, 19.119], [4.308, 1.516, 20.914], [6.086, 8.186, 19.125], [9.562, 5.355, 21.394], [4.311, 2.77, 22.498], [0.812, 8.018, 22.496], [9.89, 4.361, 17.567], [7.81, 8.019, 22.496], [3.486, 1.094, 16.994], [0.712, 7.237, 18.752], [9.455, 0.446, 19.177], [7.81, 1.519, 20.913], [0.811, 2.768, 22.497], [0.884, 1.72, 18.797], [2.562, 9.167, 22.928], [7.605, 3.864, 17.723], [0.813, 4.24, 21.108], [0.807, 1.518, 20.912], [2.562, 3.918, 22.926], [9.56, 6.723, 22.866], [7.808, 6.769, 20.911], [2.631, 2.903, 19.161], [2.53, 9.696, 17.547], [6.059, 6.726, 22.866], [9.561, 3.914, 22.919], [2.534, 8.241, 19.032], [2.564, 0.105, 21.399], [9.229, 10.109, 17.16], [6.061, 1.477, 22.869], [6.061, 5.355, 21.395], [0.754, 0.321, 17.261], [7.289, 1.547, 14.419], [7.722, 6.987, 18.722], [4.374, 1.869, 18.829], [7.811, 9.492, 21.108], [6.061, 0.106, 21.398], [9.562, 9.163, 22.919], [6.062, 3.917, 22.923], [7.9, 2.076, 18.937], [4.309, 6.767, 20.909], [8.272, 1.46, 17.038], [6.042, 5.606, 19.184], [2.676, 5.715, 19.28], [6.094, 2.885, 19.417], [4.311, 4.24, 21.109], [4.311, 8.017, 22.496], [7.176, 6.838, 16.853], [4.368, 8.769, 17.231], [7.812, 2.77, 22.497], [6.064, 7.959, 12.896], [7.68, 3.142, 15.761], [4.311, 9.49, 21.109], [0.909, 5.777, 17.356], [2.759, 4.409, 17.745], [4.29, 7.109, 18.783], [9.563, 0.105, 21.396], [0.815, 9.491, 21.11], [2.562, 5.355, 21.396], [7.811, 4.242, 21.107], [6.014, 0.407, 19.177], [4.66, 3.596, 17.667], [7.23, 9.492, 17.244], [9.452, 8.257, 18.354], [9.724, 3.0, 19.08], [9.562, 1.473, 22.869], [0.81, 6.766, 20.912], [9.104, 10.149, 15.123], [4.136, 6.078, 17.023], [6.416, 4.45, 15.121], [1.206, 6.848, 16.055], [6.034, 9.5, 14.441], [2.882, 4.188, 15.716], [1.924, 4.84, 14.453], [1.253, 8.199, 16.87], [1.373, 6.182, 14.798], [6.039, 4.154, 18.459], [5.27, 0.844, 13.799], [5.965, 8.251, 16.107], [4.614, 5.11, 15.059], [1.307, 1.615, 12.152], [6.36, 9.591, 18.526], [6.478, 6.316, 11.963], [5.362, 6.99, 14.566], [2.829, 2.066, 15.243], [1.396, 3.33, 14.049], [3.364, 0.452, 14.263], [4.604, 2.639, 14.596]]}, "structure_after_r2SCAN": {"cell_angstrom": [10.5, 10.5, 28.0], "elements": "O O O O Si O O Si O O O Si O O Si O O Si O O O O O O O O O O Si O Si O Si O O Si O Si O O O O Si O Si O O Si O O Si Si Si O O Si O O O O O Si Si O Si Si O Si Si Si O O O O O O O O O O Hf Hf Hf Hf Hf O Hf O O Hf Hf O O O O O O O O Hf O O O Hf Hf O Hf O O Hf Hf O Hf O O Hf O O O O O O Hf O O Hf Hf Hf O O Hf Hf Hf O Hf O O O O O O O O O O O Be O O Be O O Be Zr Zr Zr O Be O O Zr O O O", "tags": "01000010101100001000110010110110011101110110101010101000111111100011011021212121222121112212122222112212122111122221211112211211211122221111122111111111111111111111", "positions_angstrom": [[1.927, 1.31, 7.468], [7.928, 8.763, 12.366], [3.949, 4.829, 5.697], [0.362, 1.265, 5.347], [1.901, 1.433, 5.835], [4.692, 8.739, 5.213], [9.272, 4.776, 15.502], [2.369, 4.428, 5.827], [10.092, 3.768, 11.748], [0.579, 6.617, 7.271], [3.243, 5.41, 13.27], [2.671, 5.32, 11.752], [9.398, 4.539, 7.048], [5.057, 4.369, 7.898], [8.849, 8.543, 5.893], [2.846, 0.21, 5.321], [2.248, 8.447, 10.447], [0.757, 1.27, 8.585], [10.086, 7.746, 5.172], [2.122, 8.178, 5.692], [8.633, 0.684, 12.281], [8.889, 5.896, 11.27], [7.41, 8.107, 5.26], [7.438, 3.297, 8.273], [5.364, 2.595, 9.805], [5.612, 6.641, 6.507], [4.698, 7.948, 9.33], [10.316, 7.919, 9.569], [5.364, 5.053, 6.467], [1.118, 5.834, 11.65], [2.033, 2.339, 10.928], [6.166, 9.104, 7.331], [8.04, 3.655, 6.796], [0.98, 2.417, 9.689], [0.033, 5.019, 9.374], [8.801, 8.271, 9.075], [9.86, 1.13, 7.78], [8.577, 1.08, 13.848], [3.2, 1.295, 10.57], [9.585, 2.39, 13.966], [2.357, 2.89, 5.274], [8.471, 9.655, 9.933], [7.394, 6.13, 10.682], [6.804, 4.389, 5.986], [0.244, 2.991, 12.983], [1.598, 4.3, 7.283], [4.426, 8.628, 11.821], [5.981, 8.136, 6.023], [5.418, 0.934, 11.858], [1.528, 5.65, 5.072], [4.81, 1.203, 10.375], [9.491, 1.085, 6.193], [6.093, 3.784, 9.021], [8.904, 10.156, 5.741], [3.611, 9.394, 7.519], [0.962, 7.053, 5.754], [2.693, 3.786, 11.208], [10.481, 9.438, 11.63], [7.654, 7.208, 9.49], [0.909, 10.357, 9.356], [6.635, 4.855, 10.074], [8.881, 9.743, 11.541], [3.717, 7.826, 10.616], [8.875, 8.168, 7.467], [4.966, 9.235, 8.41], [0.256, 5.11, 7.786], [3.584, 6.228, 10.802], [10.291, 5.186, 10.966], [3.306, 9.262, 5.919], [0.782, 9.04, 10.261], [5.196, 10.525, 9.35], [8.444, 2.309, 5.973], [2.432, 7.47, 22.647], [2.418, 1.075, 19.046], [2.428, 2.221, 22.65], [0.84, 3.894, 17.174], [5.93, 9.91, 22.706], [9.367, 6.539, 18.923], [4.177, 2.261, 20.696], [5.917, 8.876, 19.083], [9.431, 6.099, 21.176], [4.18, 3.514, 22.28], [0.681, 8.763, 22.278], [9.669, 5.104, 17.393], [7.679, 8.763, 22.277], [3.395, 1.842, 16.854], [0.72, 7.916, 18.541], [9.348, 1.162, 18.975], [7.679, 2.263, 20.695], [0.68, 3.513, 22.278], [0.721, 2.413, 18.584], [2.431, 9.911, 22.709], [7.473, 4.426, 17.394], [0.682, 4.984, 20.89], [0.676, 2.262, 20.694], [2.43, 4.662, 22.707], [9.429, 7.467, 22.648], [7.677, 7.513, 20.693], [2.504, 3.63, 18.956], [2.486, 10.401, 17.334], [5.928, 7.47, 22.648], [9.43, 4.659, 22.701], [2.472, 8.988, 18.835], [2.432, 0.849, 21.181], [9.127, 10.7, 17.018], [5.93, 2.221, 22.65], [5.93, 6.1, 21.177], [0.658, 0.993, 17.051], [7.156, 1.846, 14.225], [7.686, 7.964, 18.564], [4.272, 2.611, 18.627], [7.68, 10.236, 20.89], [5.93, 0.85, 21.18], [9.431, 9.907, 22.701], [5.931, 4.661, 22.704], [7.732, 2.727, 18.684], [4.178, 7.511, 20.691], [8.123, 1.99, 16.813], [5.868, 6.289, 18.998], [2.556, 6.461, 19.031], [5.968, 3.611, 19.185], [4.18, 4.984, 20.89], [4.18, 8.762, 22.278], [7.23, 7.333, 16.776], [4.521, 9.674, 17.239], [7.68, 3.514, 22.278], [6.075, 8.245, 12.781], [7.78, 3.586, 15.449], [4.18, 10.234, 20.891], [0.783, 6.464, 17.134], [2.549, 5.07, 17.56], [4.241, 7.806, 18.647], [9.432, 0.849, 21.178], [0.684, 10.236, 20.891], [2.43, 6.099, 21.178], [7.68, 4.986, 20.889], [5.822, 1.086, 18.885], [4.536, 4.41, 17.413], [7.194, 9.878, 17.261], [9.525, 9.01, 18.223], [9.528, 3.702, 18.874], [9.43, 2.217, 22.65], [0.679, 7.51, 20.693], [9.026, 10.546, 14.995], [4.285, 6.978, 16.721], [6.349, 4.688, 14.827], [1.187, 7.483, 15.819], [5.916, 9.76, 14.396], [2.786, 4.669, 15.591], [1.869, 5.335, 14.343], [1.318, 8.845, 16.612], [1.411, 6.716, 14.628], [5.92, 4.877, 18.209], [5.166, 1.099, 13.786], [5.782, 8.465, 16.006], [4.601, 5.449, 14.955], [1.23, 1.87, 12.29], [5.869, 10.196, 18.146], [6.418, 6.575, 11.864], [5.438, 7.236, 14.399], [2.716, 2.52, 15.036], [1.238, 3.79, 13.972], [3.275, 0.739, 14.402], [4.466, 2.987, 14.336]]}, "run_times": ["melt and quench of 2 cells with the learned potential PET-MAD, 64 runs (164 atoms): 2,131 to 5,766 s each on 4 vCPUs (AMD EPYC, Intel Xeon).", "r²SCAN relaxation, 128 runs (164 atoms): 101 to 643 s each on 16 vCPUs (AMD EPYC, Intel Xeon).", "HSE06 single point, 4 runs (164 atoms): 531 to 794 s each on 16 vCPUs (AMD EPYC, Intel Xeon)."]}